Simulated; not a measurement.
{"formula": "CeSi3N5", "space_group": "P2_12_12_1", "property": "lattice thermal conductivity", "of": {"temperature_K": 600}, "method": {"name": "the phonons' Boltzmann equation with three-phonon, four-phonon and isotope scattering but none by spins, and wave-like tunnelling between branches, on forces from r²SCAN", "program": "The DFT code, phono3py 4.13 and FourPhonon 1.3, with our own scripts for the force constants", "known_error": "In our test of r²SCAN near 300 K on 44 crystals that are bonded in three dimensions, it lay typically 13% above single crystals' measured values and 50% above polycrystals', and one in ten was off by a factor of 2. None of those was a metal or a magnet, or held hydrogen."}, "notes": ["The crystal is taken as perfectly ordered, and any mixing of its elements on one kind of site, as in a solid solution, would usually lower the conductivity, and greatly if their masses differ widely.", "The conductivity is a mean over directions, for the perfect lattice as it is at 0 K, whether or not that survives to this temperature.", "The force constants were fitted to the forces in 70 randomly displaced supercells, with Born charges found by perturbation theory with PBEsol+U, on the crystal as relaxed in that, with a U of 4 eV on Ce.", "The forces are those of the ferromagnetic state that was calculated, at 0 K. Heat that the spins carry is left out, and so is their scattering of phonons. That scattering would lower the lattice's part, above all where the spins are disordered. In our test at 300 K, MnF₂, MnO and MnTe, and NiO and Fe₂O₃ with a U, came out at 0.7 to 1.4 times their measured conductivities, but Cr₂O₃ at 3.4 times.", "The strongest bonds set the cubic forces' share, which says little of a loosely held atom.", "The carriers' medians are weighted by the heat that each mode carries, and that of the free path needn't be the product of the other two. These medians follow whichever modes still carry the heat, so more scattering can raise them.", "Branches are counted from the lowest at each wavevector.", "The phonons' mesh has 135 wavevectors, and a listed mode's share of the heat is that of all its equivalent wavevectors together. The modes nearest Γ also stand for the longer waves that the mesh misses, so their shares, and those of the lowest frequencies, depend on the mesh.", "Tunnelling between branches is in the conductivity, and is left out of the shares of the heat and of the medians.", "The heat capacity and the diffusivity too are the vibrations' alone.", "Wavevectors q are in the reciprocal axes of the conventional cell.", "The remaining notes are on the crystal's structure and ground state.", "r²SCAN leaves the 4f electron of trivalent Ce at the Fermi level, which can make an insulator a metal. A partly filled 4f shell has several states in r²SCAN, and a calculation can end in one that is up to 0.1 eV per atom above the lowest.", "r²SCAN can choose the wrong magnetic order, or give one to a crystal that really has none."], "caution": "Some of these results are doubtful; see the notes after them.", "structure": {"cell": {"a": 4.794, "b": 7.836, "c": 11.252}, "sites": [["Ce", "4a", 0.0005, 0.059, 0.1698], ["Si", "4a", 0.0128, 0.1621, 0.8395], ["Si", "4a", 0.018, 0.2933, 0.5832], ["Si", "4a", 0.0213, 0.4674, 0.0412], ["N", "4a", 0.044, 0.342, 0.921], ["N", "4a", 0.1644, 0.2065, 0.7057], ["N", "4a", 0.1699, 0.3902, 0.1678], ["N", "4a", 0.1825, 0.9819, 0.9073], ["N", "4a", 0.2009, 0.6504, 0.9905]], "relaxed_in": "r²SCAN", "starting_structure": "a calculated one from the Materials Project"}, "values": {"conductivity_W_per_m_K": 4.1, "conductivity_by_axis_W_per_m_K": null, "isotopically_pure_conductivity_W_per_m_K": 4.1, "conductivity_in_100_nm_grains_W_per_m_K": 3.1, "frequency_below_which_heat_is_carried_in_100_nm_grains_cm-1": {"50%": 82, "90%": 472}, "percent_of_heat_by_the_lowest_three_branches_in_100_nm_grains": 52, "lattice_thermal_diffusivity_mm2_per_s": 1.4, "isochoric_heat_capacity_MJ_per_m3_K": 2.99, "heat_carriers": {"median_free_path_nm": 47, "median_speed_km_per_s": 3.4, "median_lifetime_ps": 12, "percent_of_heat_capacity_that_carries_half_the_heat": 0.29}, "frequency_below_which_heat_is_carried_cm-1": {"50%": 64, "90%": 407}, "percent_of_heat_by_frequency_cm-1": {"0 to 100": 69, "100 to 200": 8, "200 to 300": 7, "300 to 400": 6, "400 to 500": 5, "500 to 600": 2, "over 600": 4}, "percent_of_heat_by_branch": {"1": 28, "2": 26, "3": 13, "4": 1, "5": 0, "6": 0, "7 to 108": 31}, "modes_that_carry_the_most_heat": [{"branch": 3, "at": "q = (1/9, 0, 0)", "equivalent_wavevectors": 2, "frequency_cm-1": 64, "speed_km_per_s": 7.3, "lifetime_ps": 16, "percent_of_heat": 6.0}, {"branch": 2, "at": "q = (0, 1/5, 0)", "equivalent_wavevectors": 2, "frequency_cm-1": 43, "speed_km_per_s": 4.8, "lifetime_ps": 27, "percent_of_heat": 4.9}, {"branch": 1, "at": "q = (0, 1/5, 0)", "equivalent_wavevectors": 2, "frequency_cm-1": 38, "speed_km_per_s": 4.0, "lifetime_ps": 38, "percent_of_heat": 4.8}, {"branch": 2, "at": "q = (1/9, 0, 0)", "equivalent_wavevectors": 2, "frequency_cm-1": 39, "speed_km_per_s": 4.8, "lifetime_ps": 29, "percent_of_heat": 4.6}, {"branch": 2, "at": "q = (0, 0, 1/3)", "equivalent_wavevectors": 2, "frequency_cm-1": 45, "speed_km_per_s": 4.0, "lifetime_ps": 26, "percent_of_heat": 4.3}, {"branch": 1, "at": "q = (0, 1/5, 1/3)", "equivalent_wavevectors": 4, "frequency_cm-1": 52, "speed_km_per_s": 3.5, "lifetime_ps": 19, "percent_of_heat": 3.7}, {"branch": 2, "at": "q = (1/9, 1/5, 0)", "equivalent_wavevectors": 4, "frequency_cm-1": 53, "speed_km_per_s": 3.8, "lifetime_ps": 19, "percent_of_heat": 3.6}, {"branch": 1, "at": "q = (1/9, 0, 0)", "equivalent_wavevectors": 2, "frequency_cm-1": 35, "speed_km_per_s": 4.3, "lifetime_ps": 27, "percent_of_heat": 3.5}], "heat_capacity_weighted_anharmonic_linewidth_percent_of_frequency": 1.8, "cubic_forces_at_classical_thermal_displacements_percent_of_harmonic": 17, "four_phonon_percent_of_heat_carrying_phonons_scattering": 8, "tunnelling_percent_of_conductivity": 22}, "ground_state": {"method": "r²SCAN", "program": "dft", "energy_above_hull_meV_per_atom": 0, "magnetic_order": "ferromagnetic", "kind_of_order_is_decided_in_this_method": false}, "notes_on_the_results": {"notes": ["The values by direction aren't settled, since the mesh of phonons is too coarse for them.", "The conductivity would be 7% higher without four-phonon scattering, and unchanged in the relaxation-time approximation.", "Our own correction for the longest sound waves, which phono3py's mesh samples poorly, gives 17% of the conductivity.", "The grains' walls are taken to scatter every phonon. The conductivity in grains includes 0.89 W/(m K) of tunnelling, which was calculated again with the walls' scattering added to the modes' widths.", "Tunnelling isn't calculated again for the mean values without four-phonon scattering and with one isotope of each element, but is held at 0.89 W/(m K).", "By the fitted force constants, the lowest optical mode at Γ is 87 cm⁻¹, with 77% of its kinetic energy on Ce, 12% on N and 11% on Si; and the lowest mode of the waves that double the cell, at q = (0, 0, 1/2), is 61 cm⁻¹, with 67% of its kinetic energy on Ce, 18% on Si and 15% on N. A mode can be low because its atoms are heavy, so these shares needn't show which atom is held most loosely.", "The fitted force constants give no imaginary phonon.", "Its stability wasn't tested further by a spectrum from frozen waves.", "The remaining notes are on the crystal's structure and ground state.", "The magnetic order is undecided, since the lowest states are too close to rank with confidence.", "Beside the open 4f shell of trivalent Ce, the gap in r²SCAN usually opens at the 4f levels, and one of this size was typically a third of HSE06's in our tests."]}, "run_times": {"this_property": ["Drawing of randomly displaced supercells: 5 s on 4 vCPUs (Intel Xeon).", "r²SCAN single point, 74 runs (spin-polarised): from 68 s (108 atoms, 2×2×2 k-mesh) to 9.3 min (180 atoms, 12 k-points) on 16 vCPUs, summing to 3.4 h.", "PBEsol+U single point, 2 runs (36 atoms, 24 k-points, spin-polarised): 38 s to 2.4 min each on 4 vCPUs (AMD EPYC).", "PBEsol+U single point (36 atoms, 96 k-points, spin-polarised): 68 s on 16 vCPUs (AMD EPYC).", "PBEsol+U search for the lowest filling of the orbitals (36 atoms, 8 k-points, spin-polarised, light settings): 46 s on 4 vCPUs (AMD EPYC).", "PBEsol+U relaxation (36 atoms, 24 k-points, spin-polarised, 8 steps): 2.7 min on 16 vCPUs (AMD EPYC).", "PBEsol+U single point with band energies, 2 runs (36 atoms, 96 k-points, spin-polarised): 69 s (bands at 28 k-points) and 99 s (bands at 63 k-points) on 16 vCPUs (AMD EPYC).", "PBEsol+U DFPT permittivity and Born charges with their ground state (36 atoms, 24 k-points, 128-point k-mesh for the field's response in a reduced basis, spin-polarised): 5.4 min on 16 vCPUs (AMD EPYC).", "phono3py and FourPhonon, phonon Boltzmann transport with three-phonon scattering and randomly sampled four-phonon processes, after a fit of force constants to given forces (36 atoms, 135 three-phonon q-points): 13 min on 16 vCPUs (AMD EPYC).", "Together these used 61 vCPU-hours."]}}